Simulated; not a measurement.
{"formula": "Pb5Ge3O11", "space_group": "P3", "property": "the elastic constants, and the bulk, shear and Young's moduli", "method": {"name": "small strains, starting from the crystal as relaxed in RPBE", "program": "our DFT code", "run_in": "RPBE", "as_run": ["Our DFT code strained the relaxed crystal, in RPBE."], "in_general": "The cell is strained slightly along each independent direction, its atoms are relaxed, and the elastic constants are read from the stresses, in the ground state's own method and magnetic order. The moduli are Hill's means for a dense polycrystal at 0 K. They say how a perfect crystal gives at first, and nothing of when it yields or breaks. Our DFT code, VASP or ABINIT gives the forces and stresses, and our own scripts fit the constants to them. Outside our DFT code they also relax the atoms, and they correct VASP's stress for its cutoff."}, "notes": ["Our DFT code strained the relaxed crystal, in RPBE."], "values": {"bulk_modulus_in_GPa": 22, "shear_modulus_in_GPa": 16, "Young's_modulus_in_GPa": 38}, "structure": {"cell": {"a": 10.673, "c": 11.228}, "sites": [["Pb", "1a", 0, 0, 0], ["Pb", "1a", 0, 0, 0.3193], ["Pb", "1a", 0, 0, 0.6302], ["Pb", "1b", "1/3", "2/3", 0.3376], ["Pb", "1b", "1/3", "2/3", 0.6794], ["Pb", "1b", "1/3", "2/3", 0.9923], ["Pb", "3d", 0.3914, 0.0487, 0.5127], ["Pb", "3d", 0.3972, 0.0667, 0.1335], ["Pb", "3d", 0.3973, 0.329, 0.8594], ["Ge", "3d", 0.0535, 0.715, 0.1683], ["Ge", "3d", 0.053, 0.3253, 0.8292], ["Ge", "3d", 0.0623, 0.708, 0.4653], ["O", "3d", 0.0254, 0.6261, 0.3143], ["O", "3d", 0.0849, 0.844, 0.8704], ["O", "3d", 0.1582, 0.5191, 0.8317], ["O", "3d", 0.1784, 0.4231, 0.1459], ["O", "3d", 0.1654, 0.1681, 0.4786], ["O", "3d", 0.1912, 0.1469, 0.16], ["O", "3d", 0.2035, 0.4617, 0.4746], ["O", "3d", 0.2851, 0.0314, 0.6899], ["O", "3d", 0.36, 0.0941, 0.9351], ["O", "3d", 0.4314, 0.4113, 0.0631], ["O", "3d", 0.4358, 0.4195, 0.5689]], "relaxed_in": "RPBE", "starting_structure": "a measured one from the Crystallography Open Database"}, "notes_on_the_results": {"notes": ["Elastic constants in GPa (atoms relaxed under strains of about 1%, x along a and y in the plane of a and b): C₁₁ = 49.2, C₁₂ = 17.2, C₁₃ = 6.7, C₃₃ = 44.2, C₄₄ = 13.4, C₁₄ = 0.3, C₁₅ = −1.5.", "A polycrystal, by Hill's mean: bulk modulus 22.4 GPa, shear modulus 15.7 GPa, Young's modulus 38.2 GPa, Poisson's ratio 0.22."]}, "run_times": {"this_calculation": ["Our DFT code, RPBE relaxation in a fixed cell for the elastic constants, 5 runs (57 atoms, 18 k-points): from 27 s (3 steps) to 1.8 min (7 steps) on 16 vCPUs (AMD EPYC), summing to 7.2 min."]}}